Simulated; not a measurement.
{"formula": "Y2Mn4Al3C3", "space_group": "C2/c", "property": "orbital make-up of the electronic states", "method": {"name": "r²SCAN, with Löwdin's projections of the states", "program": "our DFT code", "known_error": "In our tests on 61 crystals, our DFT code and VASP agreed within 0.05 eV on a centre and 1 point on a share nine times in ten, but another choice of orbitals often changes a share by 10 to 60% of itself, and typically moves a centre by 0.1 eV, or by 0.3 for an early metal's d and 0.7 for a metal's p."}, "notes": ["Our DFT code projects the states on free atoms' orbitals, made orthogonal by Löwdin's method, and our own script averages over energy, so counts and shares are approximate.", "A shell's centre is the mean energy of the middle 80% of its filled states, over all its element's atoms, and its marks are the means around their 10% and 90% points. Its count includes its share of the bonds, so a formally empty shell has one too.", "Energies are from the Fermi level, and states are counted down to −12 eV, or −17 for Y 4d, Al 3p and C 2p. A shell may have gaps between its marks, so its centre is a mean and needn't be a level. Weight in a distant band can pull a mark far out, and the centre too.", "Densities of states are of both spins, and are converged to about 5%, except beside narrow peaks and in dips. Those at the Fermi level are averaged over about 0.1 eV, so beside a steep edge they take in its tail.", "The rest of the states lies in shells that aren't named, such as most elements' outer s, or in no orbital, as between the atoms. Most metals' empty p shells aren't projected on, so their neighbours' counts and shares take in part of that weight.", "The d shell of Y is wide enough to take in part of the neighbours' states, so its weight in the filled states and at the Fermi level can be too high.", "The remaining notes are on the crystal's structure and ground state.", "r²SCAN can give a metal moments that are too large, or that the real one lacks, and can choose the wrong order."], "values": {"filled_shells": {"Y 4d": {"electrons_per_atom": 2.2, "centre_eV": null, "lower_mark_eV": null, "upper_mark_eV": -0.5}, "Mn 3d": {"electrons_per_atom": 5.6, "centre_eV": -2.63, "lower_mark_eV": -4.9, "upper_mark_eV": -0.7}, "Al 3p": {"electrons_per_atom": 2.4, "centre_eV": -3.14, "lower_mark_eV": -6.9, "upper_mark_eV": -0.8}, "C 2p": {"electrons_per_atom": 3.4, "centre_eV": -3.74, "lower_mark_eV": -5.5, "upper_mark_eV": -1.1}}, "states_at_the_fermi_level_per_eV_per_atom": 0.49, "mean_states_per_eV_per_atom_in_ranges_from_the_fermi_level": {"−1.5 to 0 eV": 0.61, "−0.3 to 0 eV": 0.49, "0 to 0.3 eV": 0.35, "0 to 1.5 eV": 0.44}, "shares_at_the_fermi_level_percent": {"Mn 3d": 52, "Y 4d": 16, "C 2p": 12, "Al 3p": 12, "the rest": 8}, "states_at_the_fermi_level_per_eV_per_atom_of_its_element": {"Y 4d": 0.46, "Mn 3d": 0.76, "Al 3p": 0.23, "C 2p": 0.24}}, "structure": {"cell": {"a": 9.346, "b": 5.361, "c": 13.644, "beta": 102.97}, "sites": [["Y", "8f", 0.0406, 0.0795, 0.8828], ["Mn", "8f", 0.1093, 0.4067, 0.0743], ["Mn", "8f", 0.2305, 0.4238, 0.4261], ["Al", "4e", 0, 0.4237, 0.25], ["Al", "8f", 0.2478, 0.165, 0.25], ["C", "4c", 0.25, 0.25, 0], ["C", "8f", 0.0924, 0.2777, 0.4996]], "relaxed_in": "r²SCAN", "starting_structure": "a calculated one from the Open Quantum Materials Database"}, "ground_state": {"method": "r²SCAN", "program": "our DFT code", "energy_above_hull_meV_per_atom": 17, "magnetic_order": "antiferromagnetic"}, "notes_on_the_results": {"notes": ["Part of Y 4d lies far down, among the s bands, which pull its lower mark down to −8.6 eV, and can pull its centre too, which comes out at −2.90 eV, so neither is given as a value.", "Within 1.5 eV of the Fermi level the density of states, per eV and atom and averaged over about 0.1 eV, is highest (0.75) at the lower end of that range. Within 1.5 eV of the Fermi level it is lowest (0.25) at +0.25 eV."]}, "run_times": {"this_property": ["Our DFT code, r²SCAN single point with density of states (24 atoms, 192 k-points, 1,125-point k-mesh for the density of states, spin-polarised): 6.7 min on 16 vCPUs (AMD EPYC)."]}}